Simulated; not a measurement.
{"formula": "Mg2Al4Si5O18", "space_group": "Cccm", "property": "Bader charges", "method": {"name": "r²SCAN, with Bader's analysis of the density", "program": "our DFT code", "known_error": "In our tests on over 100 crystals, our DFT code's and VASP's mean charges of an element differed by 0.01 e in the median, and by about 0.3 e at most, in perchlorates, where our DFT code's match a calculation with all the electrons."}, "notes": ["A Bader charge is not an oxidation state: in a salt it's usually smaller, and in an alloy it also counts how the atoms share the space.", "Our own script averages the atoms' charges, and gives any maximum of the density on a bond between two like atoms of a non-metal or metalloid to those atoms.", "The remaining notes are on the crystal's structure and ground state.", "The gap in r²SCAN is typically 20 to 30% too narrow, by our tests."], "caution": "The crystal's structure or ground state is in some doubt; see the notes after the results.", "values": {"mean_charges_e": {"Mg": 1.78, "Al": 2.58, "Si": 3.35, "O": -1.7}, "mean_basin_volumes_Å3": {"Mg": 4.8, "Al": 3.5, "Si": 2.7, "O": 17.5}}, "structure": {"cell": {"a": 9.721, "b": 17.09, "c": 9.37}, "sites": [["Mg", "8h", 0, 0.1624, 0.25], ["Al", "8k", 0.25, 0.25, 0.25], ["Al", "8l", 0.1916, 0.0508, 0], ["Si", "4a", 0, 0, 0.25], ["Si", "8l", 0.0781, 0.3071, 0], ["Si", "8l", 0.2381, 0.6355, 0], ["O", "8l", 0.0797, 0.6648, 0], ["O", "8l", 0.1851, 0.3774, 0], ["O", "8l", 0.2499, 0.5435, 0], ["O", "16m", 0.0836, 0.0625, 0.1511], ["O", "16m", 0.1028, 0.2524, 0.1413], ["O", "16m", 0.189, 0.1737, 0.3584]], "relaxed_in": "r²SCAN", "starting_structure": "a calculated one from the Materials Project"}, "ground_state": {"method": "r²SCAN", "program": "our DFT code", "energy_above_hull_meV_per_atom": 0, "magnetic_order": "none"}, "notes_on_the_results": {"notes": ["The basins leave out 10% of the cell, where the density is under 0.001 electrons per bohr³.", "The remaining notes are on the crystal's structure and ground state.", "Learned potentials relaxed some other structures of this formula and put them higher, and DFT didn't calculate them, so one may still be lower."]}, "run_times": {"this_property": ["Our DFT code, r²SCAN single point with Bader charges (58 atoms, 72 k-points): 36 s on 16 vCPUs (AMD EPYC)."]}}